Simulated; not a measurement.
{"formula": "P2Se5", "space_group": "P2_1/c", "property": "relaxed structure and ground state", "method": {"name": "PBE", "program": "VASP 6.6.1", "in_general": "The crystal is relaxed with density functional theory in VASP, a plane-wave PAW code, using PBE, a GGA functional, with spin. DFT starts from a learned potential's guess (PET-MAD or PET-OMat) where that lies near the starting structure, and from the starting structure too where the guess goes far. A few collinear magnetic orders are tried wherever a moment survives, and the relaxation keeps the starting symmetry unless such an order lowers it. All this is at 0 K, for perfectly ordered crystals, without zero-point energy, spin–orbit coupling, a Hubbard U or long-range dispersion forces. VASP gives the energies, forces and stresses, and our own optimiser moves the atoms and the cell, with the stress corrected for the finite cutoff."}, "caution": "Some of these results are doubtful; see the notes after them.", "structure": {"cell": {"a": 7.207, "b": 22.383, "c": 6.226, "beta": 114.49}, "sites": [["P", "4e", 0.215, 0.0513, 0.2972], ["P", "4e", 0.2204, 0.1644, 0.6608], ["Se", "4e", 0.0588, 0.6856, 0.174], ["Se", "4e", 0.0664, 0.6033, 0.4327], ["Se", "4e", 0.22, 0.0626, 0.663], ["Se", "4e", 0.504, 0.685, 0.9129], ["Se", "4e", 0.5052, 0.6031, 0.1709]], "relaxed_in": "PBE", "starting_structure": "a measured one from the Crystallography Open Database", "before_relaxation": {"space_group": "P2_1/c", "cell": {"a": 6.944, "b": 20.42, "c": 5.836, "beta": 114.15}, "sites": [["P", "4e", 0.2165, 0.0462, 0.2966], ["P", "4e", 0.2263, 0.1668, 0.6957], ["Se", "4e", 0.0584, 0.6918, 0.1571], ["Se", "4e", 0.0705, 0.6048, 0.4359], ["Se", "4e", 0.2267, 0.0569, 0.6822], ["Se", "4e", 0.495, 0.6908, 0.8925], ["Se", "4e", 0.4959, 0.6034, 0.1653]]}}, "values": {"volume_Å3_per_atom": 32.64, "density_g_per_cm3": 3.32, "formation_energy_eV_per_atom": -0.024, "band_gap_eV": 1.33, "least_direct_gap_eV": 1.38, "magnetic_order": "none"}, "measured": ["Measured at 295 K: a = 6.944 Å, b = 20.420 Å, c = 5.836 Å and β = 114.15° (Blachnik et al., Acta Crystallographica C, 1994; COD 2009739). The relaxed volume is 21.0% larger. In the measured cell, the relaxed fractional coordinates put every atom within 0.20 Å of its measured place."], "notes_on_the_results": {"notes": ["Relaxed P₂Se₅: space group P2_1/c, 28 atoms in the primitive cell, 32.64 Å³ per atom, 3.32 g/cm³", "Neighbours: P1 and P2 have 3 Se at 2.26 to 2.28 Å. Se1, Se2, Se4 and Se5 have 1 P at 2.26 to 2.27 Å and 1 Se at 2.43 to 2.44 Å (P–Se–Se 102 to 103°). Se3 has 2 P at 2.28 Å (96° apart).", "The strongest bonds, judged by their lengths, form separate P₂Se₅ groups, and the shortest contact between those is Se–Se at 3.72 Å.", "Formation energy: −0.024 eV per atom, from black P (space group Cmce; measured enthalpies usually start from red P or else from white P, which lies higher) and trigonal Se (space group P3_121).", "Magnetism: no moments survive from a start with parallel spins.", "Band gap (PBE): 1.33 eV, indirect, from a point near k = (0.19, 0.11, −0.42) to a point near k = (0.34, 0, −0.03). The least direct gap is 1.38 eV, at a point near k = (0.09, 0, −0.44). Here k is in the reciprocal axes of the conventional cell."], "on_the_method": {"caveats": ["Its layers, chains or molecules are all but unbound in this functional, so its volume probably depends on where the relaxation stopped."]}}, "run_times": {"this_calculation": ["VASP, PBE single point (28 atoms, 9 k-points, spin-polarised, light settings): 80 s on 32 vCPUs (AMD EPYC).", "The learned potential PET-OMat, finite-difference Hessian to precondition DFT's relaxation, 3 runs (28 atoms): 10 to 13 s each on 4 vCPUs (AMD EPYC), summing to 35 s.", "VASP, PBE relaxation, 3 runs (28 atoms): from 3.7 min (9 k-points, 3 steps) to 9.3 min (9 k-points, 9 steps) on 32 vCPUs, summing to 18 min.", "VASP, PBE single point with band energies (28 atoms, 12 k-points, bands at 128 k-points): 9.1 min on 32 vCPUs (AMD EPYC).", "Together these used 15 vCPU-hours."]}}